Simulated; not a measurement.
{"property": "binding of a point defect to a dislocation", "host": "Si", "host_structure": "diamond-cubic", "dislocation": "Frank partial of vacancy type", "burgers_vector": "1/3⟨111⟩, 3.14 Å long", "line": "⟨110⟩", "fault_plane": "{111}", "form": "5/7 ring, with every atom fourfold (rings as seen along the line), which in r²SCAN lies 0.07 eV/Å above the lowest form found", "defect": "interstitial S", "series": ["Interstitials at the Frank partial of vacancy type in Si, by defect", "Interstitial S at the dislocations of Si, by dislocation", "Interstitial S at the Frank partial of vacancy type in diamond-cubic elements, by host"], "definition": "The defect's energy in the perfect crystal less that at its best place found at the core, each over the same cell without it, so that a positive value means attraction. The defect is defined by the atoms added and removed, and may take any shape. The main value has the Fermi level at the middle of each method's own gap, and on each side the charge that HSE06 makes stable there, among those found. The cores' own bands keep their filling.", "cell": "A periodic cell of 616 atoms, 15.4 Å long along the line, has two straight dislocations of opposite sign, joined by a ribbon of intrinsic stacking fault. Each lies 16 Å from the nearest other, and the cell was strained to cancel its mean stress, except along the line. One dislocation takes the defect.", "method": "Plane-wave PAW DFT in our DFT code, at 0 K, with no vibrations or spin–orbit coupling. Every run has a cutoff of 330 eV (the middle of its fade, and below the program's default for many elements) and Gaussian smearing of 0.01 eV. r²SCAN relaxed the structures, at its own lattice. The values in HSE06 and a dielectric-dependent r²SCAN hybrid (8.5% exact exchange, which is 1/ε∞ in r²SCAN) are single points on those. Each supercell's energy follows our DFT code's search for lower electronic states, magnetic ones included. The reference is a perfect supercell of 576 atoms with the same length along the line. Forces are under 0.02 eV/Å, at the k-point (¼, ¼, ¼). Charged cells have Kumagai and Oba's correction, with r²SCAN's static permittivity (a mean of 11.7), and the two cells are aligned by the potential at the atoms farthest from the cores. A charge counts only where our own test finds its carriers bound to the defect, and not spread through the cell or along a core. A carrier that only a hybrid's own relaxation would trap is missed.", "search": "At the core the learned potential PET-MAD made 96 relaxations, from unlike hollows and other places and from random leaps. At each charge of the main search another learned potential relaxed 76 starts. In 32 more in all, the interstitial had changed places with a near atom. DFT relaxed 7 structures: the lowest of those, and at other charges its own lowest. The perfect crystal was searched likewise, with 7 in DFT.", "known_errors": "This kind of calculation missed its small check against measurements. In Si, r²SCAN binds neutral O 44% and neutral B 90% more strongly than measured, and neutral Au 53% more weakly, though measurements average over sites. A weaker check of sites, mostly against images of nitride alloys, passed with 9 of 10: in eight cases in GaN, AlN and diamond (four from one experiment) r²SCAN puts the solute on the observed side of the core, as its size alone would, and in GaN it picks the dislocation that gathers more Al, but not the one that gathers more Mg. Binding energies in other hosts, and the charge levels, are unchecked. In 15 repeats, a cell with 1.8 times the atoms changed r²SCAN's binding by 0.025 eV (3%) on average, and by up to 0.08 eV (20%) for a charged dopant in GaAs. In 5, a longer line changed it by 0.016 eV (1%) on average. In 29 random cases, two searches from different seeds, one twice as wide and neither with exchanges of atoms, gave main values within 0.05 eV in 25. For a vacancy and an interstitial in SiC they differed by 0.6 and 0.7 eV (19 and 66%). In 6 cases the energy at some charge differed by over 0.1 eV, so the other charges and the levels are less sure. On 67 bindings in 14 semiconductors, r²SCAN in VASP differed by 0.024 eV (2%) on average, and at most by 0.18 eV (43%), for Cu in InP. That leaves out five in which VASP ended in another spin state, and those in which it gave no value. In 58 tests of r²SCAN, PBEsol and RPBE on small cells, these settings gave forces within 0.5% of those at 600 eV with the default cores.", "charge": {"at_the_core": 0, "in_the_perfect_crystal": 0}, "binding_energy_eV": {"r²SCAN": 2.29, "HSE06": 2.28, "dielectric-dependent r²SCAN hybrid": 2.34}, "agreement": "All find attraction. They span 0.06 eV, or 3% of their mean size.", "by_charge": {"+2": {"r²SCAN at the core": "not calculated", "r²SCAN in the perfect crystal": "3 Si at 2.10–2.27 Å, 0.0 μB, and metastable, as freeing carriers to a band gains 1.01 eV"}, "+1": {"r²SCAN at the core": "not calculated", "r²SCAN in the perfect crystal": "leaves holes in a band"}, "0": {"r²SCAN at the core": "2 Si at 2.12–2.13 Å, 0.0 μB", "r²SCAN in the perfect crystal": "2 Si at 2.10 Å, 0.0 μB", "binding_eV": {"r²SCAN": 2.29, "HSE06": 2.28}}, "−2": {"r²SCAN at the core": "leaves electrons in a band", "r²SCAN in the perfect crystal": "not calculated"}}, "charge_levels": {"about": "Transitions between the charges that count, in eV above the perfect crystal's valence edge, so with no shallow, hydrogen-like ones. HSE06 has only the charges that r²SCAN makes stable, or nearly so, in or near its gap, at the core or in the crystal. The core's are given only within the window in which the clean core stays neutral, as judged by the clean array's bands and by opening a bond to trap two carriers.", "r²SCAN": {"crystal's_gap": 0.77, "in_the_perfect_crystal": "none found", "window": [0.15, 0.54], "at_the_core": "none found", "binding_eV_with_the_Fermi_level_at_the_window's_ends": [2.29, 2.29]}, "HSE06": {"crystal's_gap": 1.15, "in_the_perfect_crystal": "none found", "window": [0.17, 0.92], "at_the_core": "none found", "binding_eV_with_the_Fermi_level_at_the_window's_ends": [2.28, 2.28]}}, "by_place": {"about": "r²SCAN's binding at each unlike place that it relaxed, with the charge 0 there and in the perfect crystal.", "columns": ["x from the core's middle (Å)", "y", "the clean site's volume (% over the crystal's)", "nearest atoms", "binding (eV)"], "rows": [[2.2, 1.4, 5.0, "2 Si at 2.12–2.13 Å", 2.29], [2.2, 1.4, 4.4, "2 Si at 2.11–2.14 Å", 2.27], [1.5, -1.8, 3.7, "2 Si at 2.15–2.17 Å", 2.27], [0.8, -2.1, 2.1, "2 Si at 2.13–2.15 Å", 2.1], [3.1, -0.6, 5.8, "3 Si at 2.15–2.64 Å", 1.92]]}, "structures_in_r²SCAN": {"about": "Of the main states. Atoms are given in Å from the guest, with z along the line, and at the core y normal to {111}. The crystal's nearest neighbours are 2.36 Å apart. An interstitial's clean site is the six nearest atoms of the clean cell. A Löwdin charge depends on its basis, and suits only a comparison of the two places.", "clean_core": {"period_ang": 3.85, "in_7.70_ang_of_line": {"rings_of_3_4_5_or_7_atoms": {"5": 4, "7": 6}, "atoms_without_their_four_usual_neighbours": {}}, "shortest_and_longest_bonds_ang": {"Si–Si": [2.26, 2.56]}, "least_and_greatest_bond_angle_deg": [85, 134]}, "at_the_core": {"ang_from_the_core's_middle": 2.6, "side": "away from the extra half-plane (stretched)", "clean_site's_Voronoi_volume_percent_over_the_crystal's": 5.0, "electron's_potential_energy_at_the_clean_site_over_the_far_atoms'_eV": -0.23, "nearest_atoms": "2 Si at 2.12–2.13 Å", "host_atoms_that_moved_over_0.3_bonds": 0, "Lowdin_charge_e": -0.26, "moment_added_to_the_cell_muB": 0.0, "atoms": ["S 0.00 0.00 0.00", "Si 0.61 -1.97 0.50", "Si 0.47 1.89 0.87", "Si -0.60 2.61 -1.10", "Si -3.02 -0.26 -0.48", "Si -0.50 -2.62 -1.54", "Si 0.40 1.29 -2.96", "Si -2.49 -1.56 1.48", "Si -0.52 -2.50 2.45", "Si 0.51 -1.33 -3.29", "Si -2.85 2.05 -0.78", "Si 2.79 2.14 0.86", "Si 2.90 -2.24 0.67", "Si -2.50 -1.57 -2.33", "Si -0.60 2.49 2.90", "Si 3.82 1.17 -1.09"]}, "in_the_perfect_crystal": {"nearest_atoms": "2 Si at 2.10 Å", "host_atoms_that_moved_over_0.3_bonds": 0, "Lowdin_charge_e": -0.22, "moment_added_to_the_cell_muB": 0.0, "relaxation_volume_from_the_cell's_pressure_ang3": 18.8, "atoms": ["S 0.00 0.00 0.00", "Si 0.86 1.85 0.49", "Si 0.85 -1.85 0.51", "Si -0.31 2.25 -1.52", "Si -1.47 -2.25 0.50", "Si -2.48 -1.20 -1.41", "Si -2.46 1.20 -1.44", "Si 2.01 -2.15 -1.49", "Si -0.29 2.14 2.50", "Si 0.83 -1.17 -3.30", "Si -2.44 1.17 2.37", "Si 0.84 1.21 -3.32", "Si -2.45 -1.21 2.39", "Si 3.16 2.05 0.48", "Si 1.99 -2.05 2.51", "Si -3.59 1.98 0.48", "Si -1.38 -1.98 -3.35"]}}, "run_times": ["r²SCAN relaxation of the host alone in the dipole's cell, with a search for lower electronic states, in our DFT code (616 atoms): 462 s on 32 vCPUs (AMD EPYC).", "a search of a defect's sites and shapes, with the learned potential PET-MAD, 2 runs (576 to 616 atoms): 429 to 474 s each on 16 vCPUs (AMD EPYC).", "r²SCAN relaxation of the defect in the dipole's cell, with a search for lower electronic states, in our DFT code, 7 runs (617 atoms): 29 to 31 s each on one H100.", "relaxations with a learned potential, and not DFT, 9 runs (577 to 617 atoms): 6 to 31 s each on one shared H100.", "HSE06 single point of the defect in the dipole's cell, with a search for lower electronic states, in our DFT code (617 atoms): 52 s on one H100.", "HSE06 single point of the host alone in the dipole's cell, with a search for lower electronic states, in our DFT code (616 atoms): 51 s on one H200.", "r²SCAN relaxation of carriers that the clean core traps, in the dipole's cell, with a search for lower electronic states, in our DFT code, 2 runs (616 atoms): 401 to 707 s each on 32 vCPUs (AMD EPYC).", "dielectric-dependent r²SCAN hybrid single point of the defect in the dipole's cell, with a search for lower electronic states, in our DFT code (617 atoms): 74 s on one H100.", "dielectric-dependent r²SCAN hybrid single point of the host alone in the dipole's cell, with a search for lower electronic states, in our DFT code (616 atoms): 67 s on one H200.", "r²SCAN relaxation of the host alone in the perfect supercell, with a search for lower electronic states, in our DFT code (576 atoms): 321 s on 32 vCPUs (AMD EPYC).", "r²SCAN relaxation of the defect in the perfect supercell, with a search for lower electronic states, in our DFT code, 6 runs (577 atoms): 330 to 1,102 s each on 32 vCPUs (AMD EPYC).", "r²SCAN relaxation of the defect in the perfect supercell, with a search for lower electronic states, in our DFT code (577 atoms): 43 s on one H100.", "HSE06 single point of the defect in the perfect supercell, with a search for lower electronic states, in our DFT code (577 atoms): 52 s on one H100.", "HSE06 single point of the host alone in the perfect supercell, with a search for lower electronic states, in our DFT code (576 atoms): 47 s on one H100.", "dielectric-dependent r²SCAN hybrid single point of the defect in the perfect supercell, with a search for lower electronic states, in our DFT code (577 atoms): 57 s on one H200.", "dielectric-dependent r²SCAN hybrid single point of the host alone in the perfect supercell, with a search for lower electronic states, in our DFT code (576 atoms): 56 s on one H200."]}